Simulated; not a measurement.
{"formula": "ZrNb2N", "space_group": "P4/nmm", "property": "optical response and colour of a metal", "method": {"name": "r²SCAN", "program": "dft", "known_error": "In our tests on 21 metals, its reflectance near 633 nm missed the measured one by 4 percentage points in the median, but by 19 to 28 in copper, TiN and AuAl₂, and in an earlier test by 38 in VN."}, "notes": ["The spectrum is that of independent particles, without local fields or spin–orbit coupling. The free electrons' damping isn't calculated, but taken as 0.1 eV. The transitions between bands are smeared by 0.1 eV, and their lifetimes, which would smooth peaks and dips, are left out.", "A reflectance is a flat surface's at normal incidence, and the colour is that of its mirror reflection in daylight. They and ε are means over polarisations. The film is free-standing and has that mean ε, and the sunlight is AM1.5G. The sphere is far smaller than the wavelength, and a value for a range is a mean over photon energy.", "The lowest plasmon is taken as the first energy at which ε₁ rises through zero with an ε₂ under 2, or under 5 if that zero is sharp. The strongest peak of energy loss can lie far higher. Over 8 eV ε₁ often grazes zero, so the plasmon can be many eV wide, and another zero could have counted. Its energy hasn't been tested against measurement."], "structure": {"origin_choice": 2, "cell": {"a": 3.314, "c": 11.199}, "sites": [["Zr", "2c", 0.25, 0.25, 0.0996], ["Nb", "2c", 0.25, 0.25, 0.4256], ["Nb", "2c", 0.25, 0.25, 0.7119], ["N", "2c", 0.25, 0.25, 0.9022]], "relaxed_in": "r²SCAN", "starting_structure": "a calculated one from the Alexandria database"}, "values": {"unscreened_plasma_energy_of_free_electrons_eV": 4.59, "least_unscreened_plasma_energy_over_polarisations_eV": 3.45, "polarisation_of_plasmon_and_onset": "across c", "lowest_plasmon_eV": 11.86, "interband_onset_eV": null, "reflectance_percent": {"450 nm": 52, "550 nm": 58, "633 nm": 63, "650 nm": 64}, "permittivity_at_633_nm": {"ε1": -8.7, "ε2": 19}, "interband_ε2": {"0.5 eV": 82, "0.75 eV": 53, "1 eV": 53, "1.25 eV": 48, "1.5 eV": 28, "2 eV": 18, "3 eV": 11, "5 eV": 11}, "plasmonic_quality_−ε1/ε2_at_633_nm": 0.45, "colour_CIELAB": {"L*": 81, "a*": 0, "b*": 7, "C*": 7}, "sunlight_absorbed_by_an_opaque_piece_percent": 35, "daylight_through_a_10_nm_film_percent": 25, "width_of_hyperbolic_range_eV": 0.0, "absorption_of_a_small_sphere_in_water_um2_per_um3": {"400 to 700 nm": 18, "700 to 1350 nm": 3.8}, "mean_interband_ε2_from_800_to_2500_nm": 51}, "ground_state": {"method": "r²SCAN", "program": "dft", "energy_above_hull_meV_per_atom": 50, "magnetic_order": "none"}, "notes_on_the_results": {"notes": ["The free electrons' plasma energy is 4.59 eV (5.1 across c and 3.5 along c). The plasmon is given for light polarised across c, where the crystal conducts best. That polarisation's ε₁ first rises through zero at 2.99 eV, but with an ε₂ of 11 that is too damped to count as a plasmon. The lowest zero that is sharp, or has little loss, is the plasmon at 11.86 eV.", "For light polarised across c, the ε₂ of the transitions between bands is already over 1 at 0.3 eV, the lowest energy that is looked at, so no onset is given. A clear window, in which it stays under 1 just above the plasmon, is looked for only where the plasmon lies under 5 eV.", "At 633 nm, depending on the polarisation, it reflects 60% across c and 69% along c, a contrast of 9 points.", "The absorption of a small sphere of it in water has no strong, clear peak between 0.5 and 5 eV, but rises to 48 μm² per μm³ by 5 eV. The sphere's plasmon needs ε₁ near −3.5 and a small ε₂.", "From 0.45 eV to 1.13 eV, ε₁ is negative for one polarisation and positive for another, and that is the widest of several such stretches. But to count as hyperbolic it has to be larger in size than ε₂ in both, and no such range is 0.05 eV wide. Within that stretch it comes nearest at 1.04 eV, where ε is −15 + 49i across c and 11 + 73i along c."]}, "run_times": {"this_property": ["r²SCAN single point with independent-particle optics (8 atoms, 486 k-points, 113 bands, k·p interpolation between the k-points): 68 s on 4 vCPUs (AMD EPYC)."]}}